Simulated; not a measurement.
{"formula": "Co(H2PO4)2·2H2O", "space_group": "P2_1/c", "property": "refractive index and optical absorption", "method": {"name": "r²SCAN+U+rVV10 by independent particles, moved to HSE06's gap, without excitons, local fields, phonons or spin–orbit coupling", "program": "dft", "known_error": "We have no test on magnets, and in our tests on 54 other crystals with direct gaps over 1.2 eV, it missed the refractive index measured below the gap by 3% on average."}, "notes": ["In a magnet one shift for all transitions is crude, and those within an ion's own shell, which colour many such crystals, are missing. Local fields would lower the index and the absorption most for light polarised perpendicular to its layers. In our tests on four layered semiconductors, that index less the one within the layers was 0.2 to 0.6 too high, so a large birefringence may be half the real one, and a small one many times too small or of the wrong sign.", "The onsets share the error of HSE06's gap. In our tests on 44 magnetic insulators of 3d metals, HSE06 missed the measured gap, mostly an edge of absorption, by 0.7 eV on average, and was usually too wide.", "Coordinates of k are in the reciprocal axes of the conventional cell.", "The remaining notes are on the crystal's structure and ground state.", "In our tests on oxides, the gap in r²SCAN with a U missed measured ones by 0.5 eV on average, and was about as often too wide as too narrow.", "r²SCAN+U+rVV10 can choose the wrong magnetic order, or give one to a crystal that really has none."], "caution": "Some of these results are doubtful; see the notes after them.", "structure": {"cell": {"a": 5.24, "b": 9.897, "c": 8.603, "beta": 124.45}, "sites": [["Co", "2a", 0, 0, 0], ["H", "4e", 0.1268, 0.2224, 0.5105], ["H", "4e", 0.4548, 0.6106, 0.0984], ["H", "4e", 0.4062, 0.5775, 0.3368], ["H", "4e", 0.4155, 0.0461, 0.7295], ["P", "4e", 0.0907, 0.7152, 0.8375], ["O", "4e", 0.0264, 0.1689, 0.8597], ["O", "4e", 0.1323, 0.6329, 0.3655], ["O", "4e", 0.1458, 0.1669, 0.616], ["O", "4e", 0.4049, 0.6406, 0.9735], ["O", "4e", 0.4709, 0.0379, 0.2075]], "relaxed_in": "r²SCAN+U+rVV10 (U = 2.3 eV on Co)", "starting_structure": "a measured one from the Crystallography Open Database"}, "values": {"refractive_index_at_long_wavelengths": 1.58, "electronic_permittivity": 2.5, "refractive_index_at_589_nm": 1.59, "refractive_index_at_589_nm_by_polarisation": {"perpendicular to the bc plane": 1.56, "along b": 1.6, "along c": 1.61}, "birefringence_at_long_wavelengths": 0.052, "birefringence_at_589_nm": 0.053, "abbe_number": 77, "onset_of_direct_absorption_at_1_per_μm_eV": 5.59, "onset_above_band_gap_eV": 0.47, "onset_of_direct_absorption_at_10_per_μm_eV": 7.51, "direct_absorption_at_589_nm_per_μm": 0, "efficiency_of_an_ideal_solar_cell_0.5_μm_thick_by_direct_absorption_percent": 0.0}, "ground_state": {"method": "r²SCAN+U+rVV10", "program": "dft", "energy_above_hull_meV_per_atom": 0, "magnetic_order": "antiferromagnetic"}, "notes_on_the_results": {"notes": ["Every transition is moved up by 1.15 eV, which makes the least direct gap 5.13 eV, as in HSE06. That is also its band gap, to within 0.02 eV.", "The transition across r²SCAN+U+rVV10's least direct gap, at the zone-boundary point k = (0.5, 0.5, −0.5), is forbidden or nearly so: its Kane energy 2|p|²/m is under 0.01 eV. No transition at that point up to 3.0 eV higher has a mean Kane energy of 1 eV.", "Direct absorption that is under 1 per μm, but can still matter in a thick piece, begins at the least direct gap of 5.13 eV.", "Some polarisation reaches 1 per μm at 5.58 eV, but from 5.80 to 6.14 eV none does, and only at 6.55 eV do they all. The first polarisation lies along b and the last at 48° from a, 90° apart. In between, the strongest absorption falls back to 0.00 per μm, at 6.03 eV.", "Up to 12 eV, the mean ε₂, smoothed, has a peak of 0.50 at 7.6 eV.", "A weaker band lies below the main absorption, and the onset at 1 per μm may be either's."]}, "run_times": {"this_property": ["HSE06 single point with band energies (42 atoms, 20 k-points, bands at 6 k-points, spin-polarised): 2.1 min on 16 vCPUs (AMD EPYC).", "r²SCAN+U+rVV10 single point with independent-particle optics, 2 runs (42 atoms, 108 k-points, spin-polarised): 2.9 min (1 k-point for the optics, 72 empty bands) and 17 min (105 empty bands) on 16 vCPUs (AMD EPYC).", "Together these used 5.8 vCPU-hours."]}}